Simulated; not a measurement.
{"formula": "Cr5Rh6Sn", "space_group": "Immm", "property": "Bader charges", "method": {"name": "r²SCAN, with Bader's analysis of the density", "program": "our DFT code", "known_error": "In our tests on over 100 crystals, our DFT code's and VASP's mean charges of an element differed by 0.01 e in the median, and by about 0.3 e at most, in perchlorates, where our DFT code's match a calculation with all the electrons."}, "notes": ["A Bader charge is not an oxidation state: in a salt it's usually smaller, and in an alloy it also counts how the atoms share the space.", "Our own script averages the atoms' charges, and gives any maximum of the density on a bond between two like atoms of a non-metal or metalloid to those atoms.", "Electrons between the atoms, as in an electride, count as an atom's unless the density has a maximum there.", "The values leave out spin–orbit coupling.", "The remaining notes are on the crystal's structure and ground state.", "r²SCAN puts the magnetic metals Cr, Fe and Co too low in energy beside many of their compounds, so one that has been made can seem unstable, most of all where that element is among its competing phases.", "r²SCAN can give a metal moments that are too large, or that the real one lacks, and can choose the wrong order.", "r²SCAN's large moments on Cr made several metals' volumes over 5% too large in our tests."], "values": {"mean_charges_e": {"Cr": 0.84, "Rh": -0.78, "Sn": 0.51}, "mean_basin_volumes_Å3": {"Cr": 10.5, "Rh": 17.0, "Sn": 15.4}}, "structure": {"cell": {"a": 3.92, "b": 7.322, "c": 11.811}, "sites": [["Cr", "2a", 0, 0, 0], ["Cr", "4i", 0, 0, 0.3237], ["Cr", "4j", 0.5, 0, 0.1657], ["Rh", "4h", 0, 0.256, 0.5], ["Rh", "8l", 0, 0.2474, 0.1683], ["Sn", "2d", 0.5, 0, 0.5]], "relaxed_in": "r²SCAN", "starting_structure": "a calculated one from the Alexandria database"}, "ground_state": {"method": "r²SCAN", "program": "our DFT code", "energy_above_hull_meV_per_atom": 29, "magnetic_order": "antiferromagnetic"}, "run_times": {"this_property": ["Our DFT code, r²SCAN single point with Bader charges (24 atoms, 270 k-points, spin-polarised): 1.9 min on 16 vCPUs (Intel Xeon)."]}}